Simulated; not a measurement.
{"material": "amorphous SiO₂/largely crystalline HfO₂ with an oxide layer of 50% Hg and 50% Yb", "family": "dipole layers between amorphous silica and largely crystalline hafnia", "design": {"dopant": "Yb", "codopant": "Hg", "share": 50}, "added_cations_1e14_per_cm2": {"Hg": 3.63, "Yb": 3.63}, "method": "Learned potentials made this structure. NEP89 quenched the two films, and PET-MAD relaxed them, and then, with every mass set to 25 u, melted the middle of the stack at 5000 K, held it at 3200 K for 4.5 ps, cooled it to 1400 K in 9 ps and then to 100 K, and relaxed it. r²SCAN in VASP at 420 eV (PAW, Γ point, dipole correction) then relaxed it for up to 12 steps, towards 0.12 eV/Å. Atoms tagged 0 stayed where the potentials put them, and those tagged 2 moved as one body. A threshold shift is the vacuum step of a blank, which is the same stack with a layer of HfO₂, less this stack's. The learned potential is poor for open 4f shells, so it melted Lu in place of Yb, and only the DFT relaxation tells the two apart. There Yb is trivalent, with its 4f electrons held in the core, so their levels are left out of the gap. Our DFT code has no PAW file of Eu, Gd or Yb with 4f in the core, so VASP calculated these cells. The undoped ones are our DFT code's.", "check_against_measurements": "This method missed its check: for six elements, differences between mean shifts were 0.32 V off, where 0.25 was allowed and predicting no change gives 0.44. That supports a large change's direction, and not its size. The other quantities are unchecked. No measured shift was compared for Hg. No measured shift was compared for Yb.", "limits": "There is no silicon channel, gate metal or fixed charge, and the layer was put at the interface by hand. The potentials have no explicit long-range electrostatics. PET-MAD's energies favour large dipoles more than r²SCAN's do, so it probably exaggerates differences between layers. The slab's free faces can set its gap. The melt's height is fixed by an assumed volume for each oxide, which the added thickness mostly repeats.", "note": "This is one small glass. Its step scatters from glass to glass by 0.6 to 1.2 V, depending on the layer, so only the mean of many is a prediction. A state's shares are of its weight inside VASP's PAW spheres, and another division would give other shares.", "zero_of_the_shifts": "The blank only adds HfO₂ to HfO₂, which should shift nothing, yet its vacuum step lies 0.26 ± 0.05 V from that of the stack with no layer, for an unknown cause. So the zero of these shifts is unsure by about that much, and those from the blank were mostly more negative than the measured ones.", "left_out_of_the_mean_because": "the gap was under 0.2 eV", "r2SCAN": {"vacuum_step_hafnia_less_silica_eV": -1.282, "slab_gap_eV": 0.018, "highest_filled_state_shares": {"Si": 0.0, "O": 0.93, "Hf": 0.05, "Yb": 0.01, "Hg": 0.0}, "lowest_empty_state_shares": {"Si": 0.02, "O": 0.59, "Hf": 0.0, "Yb": 0.0, "Hg": 0.39}, "threshold_shift_V": -0.226, "largest_force_left_eV_per_angstrom": 0.586, "dopants": {"Hg": {"effective_coordination_number": 1.95, "oxygen_bond_angstrom": 2.11, "share_of_its_oxygens_on_Si": 0.75, "share_of_its_oxygens_on_Hf": 0.25}, "Yb": {"effective_coordination_number": 4.94, "oxygen_bond_angstrom": 2.178, "share_of_its_oxygens_on_Si": 0.58, "share_of_its_oxygens_on_Hf": 0.63}}, "Si_O_Si_bridges": 41, "oxygens_on_one_Si": 14, "O_O_bonds": 0}, "structure_from_the_learned_potentials": {"cell_angstrom": [10.5, 10.5, 29.0], "elements": "Si O O O O O O Si O Si O O Si O Si Si O O O O O O O Si O Si Si Si O Si O O Si O Si O O O Si Si O O O O O O Si Si O O O O O O Si Si O O O O O Si Si O O O O Si O Si O Si O Hf Hf O Hf Hf Hf O O Hf Hf O O Hf Hf O Hf O O O O O O O Hf O Hf Hf O O O Hf O O O O O O Hf O O Hf O O O Hf O O O Hf O O O Hf O Hf O O O O O O O Hf Hf O Hf Hf O O O O Yb Yb Hg Hg O O O O O O Hg Hg Yb O Yb O O O", "tags": "000101010101000101100110101010011100000101101001111000110010110010111110122221212221221211212122211112212211221111111222222112211121212112212111111111111111111111", "positions_angstrom": [[4.192, 7.309, 6.225], [10.113, 2.678, 6.901], [5.676, 0.878, 5.103], [10.194, 5.74, 14.698], [7.445, 2.252, 6.609], [3.526, 8.215, 12.157], [2.158, 2.069, 6.38], [4.906, 8.988, 11.725], [2.629, 6.923, 5.998], [1.508, 8.125, 14.919], [1.363, 6.406, 8.326], [10.031, 6.626, 10.174], [7.486, 5.762, 8.56], [6.693, 7.176, 8.446], [5.198, 10.013, 5.922], [8.22, 0.31, 9.736], [8.448, 8.192, 6.359], [7.864, 5.196, 10.041], [8.134, 6.964, 11.907], [10.499, 6.681, 5.958], [5.989, 3.708, 5.235], [1.99, 6.974, 13.828], [1.914, 6.547, 11.034], [3.377, 1.341, 7.175], [0.969, 8.802, 9.96], [1.363, 6.176, 6.698], [0.452, 10.097, 10.868], [5.959, 2.256, 5.986], [4.711, 10.404, 12.503], [1.162, 3.162, 7.061], [6.44, 9.789, 6.944], [8.416, 9.171, 13.24], [1.012, 7.132, 9.81], [9.4, 10.463, 10.762], [8.837, 1.728, 7.206], [5.156, 6.067, 5.866], [8.263, 9.516, 8.762], [6.666, 4.734, 7.606], [5.213, 7.354, 9.063], [9.902, 9.662, 13.67], [4.788, 8.552, 5.319], [3.73, 5.51, 12.703], [4.753, 6.039, 9.812], [4.737, 2.256, 7.086], [6.843, 0.43, 10.51], [1.644, 3.34, 8.617], [6.424, 5.077, 6.012], [9.113, 3.488, 15.879], [1.157, 4.045, 13.791], [3.173, 2.742, 10.671], [10.4, 8.426, 14.685], [8.926, 6.031, 7.876], [8.643, 1.626, 8.814], [3.774, 10.405, 6.592], [10.1, 4.543, 13.614], [8.941, 5.89, 11.072], [4.245, 7.67, 7.823], [7.83, 5.786, 5.511], [5.154, 8.648, 10.135], [1.404, 4.589, 6.375], [9.808, 0.43, 14.622], [7.493, 7.825, 13.117], [8.938, 6.659, 6.366], [8.978, 0.225, 6.594], [8.249, 2.234, 16.509], [2.813, 1.052, 8.673], [0.524, 9.736, 12.464], [2.109, 2.085, 9.659], [1.14, 1.047, 10.489], [2.833, 6.789, 12.382], [6.019, 8.243, 12.655], [8.029, 9.513, 7.151], [6.063, 9.867, 18.263], [9.556, 1.551, 23.47], [4.308, 9.384, 22.369], [0.81, 7.945, 23.894], [6.057, 1.549, 23.471], [0.79, 3.014, 18.44], [9.556, 6.8, 23.469], [4.28, 9.574, 20.175], [2.558, 8.268, 22.077], [7.806, 9.387, 22.372], [2.558, 6.797, 23.466], [0.78, 6.867, 20.038], [0.804, 5.504, 23.836], [0.807, 4.134, 22.368], [9.588, 5.684, 19.694], [7.802, 5.507, 23.842], [2.654, 0.624, 19.76], [0.873, 9.576, 20.223], [7.808, 2.699, 23.896], [9.644, 9.428, 18.381], [6.058, 3.02, 22.081], [0.202, 3.501, 16.354], [7.808, 7.948, 23.897], [4.306, 7.945, 23.895], [7.806, 4.137, 22.37], [9.496, 3.966, 18.644], [7.613, 8.475, 18.604], [6.051, 0.718, 19.757], [7.942, 1.638, 19.532], [2.557, 3.017, 22.075], [4.305, 2.696, 23.895], [4.289, 8.725, 18.235], [7.802, 0.258, 23.845], [9.545, 0.298, 21.885], [4.323, 1.62, 20.145], [2.944, 7.268, 18.752], [0.81, 2.696, 23.894], [2.553, 0.293, 21.884], [2.44, 5.584, 19.735], [7.804, 9.688, 20.249], [7.903, 6.832, 19.818], [4.303, 2.743, 17.069], [5.888, 2.034, 18.075], [2.702, 2.141, 18.102], [2.491, 9.763, 18.162], [0.808, 9.384, 22.368], [9.556, 8.272, 22.081], [6.052, 0.296, 21.885], [0.804, 0.254, 23.838], [4.307, 4.134, 22.368], [2.554, 5.543, 21.883], [5.987, 4.562, 18.062], [4.26, 4.813, 20.21], [6.057, 6.797, 23.47], [6.051, 5.546, 21.883], [6.083, 5.648, 19.727], [10.245, 1.304, 17.929], [9.828, 6.857, 17.99], [4.308, 0.254, 23.84], [0.869, 4.313, 20.256], [6.058, 8.27, 22.081], [0.901, 1.677, 20.074], [9.545, 5.547, 21.884], [7.553, 3.291, 18.255], [9.715, 0.467, 19.74], [9.557, 3.021, 22.081], [2.557, 1.548, 23.468], [0.942, 8.229, 18.563], [4.307, 5.503, 23.839], [5.763, 7.335, 18.643], [7.615, 4.332, 20.191], [4.653, 8.448, 16.155], [8.835, 6.807, 15.94], [9.058, 0.209, 16.515], [2.296, 3.471, 12.278], [4.58, 6.392, 15.932], [9.072, 3.456, 14.245], [1.524, 7.348, 16.365], [7.397, 6.951, 14.441], [3.803, 4.464, 15.944], [1.91, 4.752, 17.962], [7.999, 8.72, 16.656], [6.084, 2.175, 11.284], [5.257, 4.576, 11.257], [4.246, 10.108, 14.636], [9.66, 4.826, 12.079], [1.612, 5.126, 15.817], [2.324, 9.475, 14.797], [8.249, 4.72, 16.517], [4.332, 1.406, 15.697]]}, "structure_after_r2SCAN": {"cell_angstrom": [10.5, 10.5, 29.0], "elements": "Si O O O O O O Si O Si O O Si O Si Si O O O O O O O Si O Si Si Si O Si O O Si O Si O O O Si Si O O O O O O Si Si O O O O O O Si Si O O O O O Si Si O O O O Si O Si O Si O Hf Hf O Hf Hf Hf O O Hf Hf O O Hf Hf O Hf O O O O O O O Hf O Hf Hf O O O Hf O O O O O O Hf O O Hf O O O Hf O O O Hf O O O Hf O Hf O O O O O O O Hf Hf O Hf Hf O O O O Yb Yb Hg Hg O O O O O O Hg Hg Yb O Yb O O O", "tags": "000101010101000101100110101010011100000101101001111000110010110010111110122221212221221211212122211112212211221111111222222112211121212112212111111111111111111111", "positions_angstrom": [[4.192, 7.309, 6.225], [10.113, 2.678, 6.901], [5.676, 0.878, 5.103], [10.168, 5.695, 14.516], [7.445, 2.252, 6.609], [3.488, 8.24, 12.071], [2.158, 2.069, 6.38], [4.875, 8.988, 11.66], [2.629, 6.923, 5.998], [1.485, 8.073, 14.791], [1.363, 6.406, 8.326], [9.976, 6.766, 10.187], [7.486, 5.762, 8.56], [6.693, 7.176, 8.446], [5.198, 10.013, 5.922], [8.229, 0.33, 9.724], [8.448, 8.192, 6.359], [7.864, 5.143, 10.015], [7.991, 6.804, 11.905], [10.499, 6.681, 5.958], [5.989, 3.708, 5.235], [1.976, 6.927, 13.693], [1.906, 6.523, 10.952], [3.377, 1.341, 7.175], [1.011, 8.834, 9.882], [1.363, 6.176, 6.698], [0.474, 10.098, 10.818], [5.959, 2.256, 5.986], [4.675, 10.453, 12.382], [1.162, 3.162, 7.061], [6.44, 9.789, 6.944], [8.396, 9.035, 13.123], [0.989, 7.163, 9.763], [9.424, 10.493, 10.729], [8.837, 1.728, 7.206], [5.156, 6.067, 5.866], [8.263, 9.516, 8.762], [6.666, 4.734, 7.606], [5.213, 7.354, 9.063], [9.869, 9.57, 13.554], [4.788, 8.552, 5.319], [3.796, 5.528, 12.617], [4.768, 6.034, 9.827], [4.737, 2.256, 7.086], [6.834, 0.51, 10.471], [1.644, 3.34, 8.617], [6.424, 5.077, 6.012], [9.063, 3.426, 15.682], [1.138, 3.947, 13.715], [3.258, 2.738, 10.621], [10.366, 8.353, 14.588], [8.926, 6.031, 7.876], [8.643, 1.626, 8.814], [3.774, 10.405, 6.592], [10.098, 4.477, 13.469], [8.938, 5.88, 11.023], [4.245, 7.67, 7.823], [7.83, 5.786, 5.511], [5.165, 8.661, 10.094], [1.404, 4.589, 6.375], [9.734, 0.38, 14.438], [7.402, 7.749, 13.07], [8.938, 6.659, 6.366], [8.978, 0.225, 6.594], [8.191, 2.175, 16.288], [2.813, 1.052, 8.673], [0.516, 9.628, 12.382], [2.124, 2.093, 9.645], [1.191, 1.064, 10.525], [2.831, 6.785, 12.271], [5.955, 8.282, 12.636], [8.029, 9.513, 7.151], [6.031, 9.801, 18.002], [9.513, 1.528, 23.186], [4.265, 9.362, 22.085], [0.767, 7.922, 23.61], [6.014, 1.526, 23.187], [0.748, 2.959, 18.213], [9.513, 6.778, 23.185], [4.243, 9.57, 19.903], [2.515, 8.245, 21.793], [7.763, 9.364, 22.088], [2.515, 6.774, 23.182], [0.743, 6.807, 19.787], [0.761, 5.482, 23.552], [0.764, 4.111, 22.084], [9.562, 5.613, 19.439], [7.759, 5.484, 23.559], [2.565, 0.559, 19.482], [0.852, 9.557, 19.942], [7.765, 2.676, 23.612], [9.591, 9.351, 18.161], [6.015, 2.997, 21.797], [0.146, 3.458, 16.155], [7.766, 7.926, 23.613], [4.264, 7.923, 23.611], [7.763, 4.114, 22.087], [9.449, 3.877, 18.42], [7.554, 8.414, 18.394], [6.062, 0.645, 19.492], [7.925, 1.57, 19.242], [2.514, 2.994, 21.792], [4.262, 2.673, 23.611], [4.252, 8.658, 18.009], [7.759, 0.235, 23.561], [9.502, 0.275, 21.602], [4.287, 1.542, 19.869], [2.921, 7.217, 18.554], [0.767, 2.673, 23.61], [2.51, 0.27, 21.6], [2.411, 5.528, 19.495], [7.736, 9.652, 19.984], [7.86, 6.747, 19.52], [4.267, 2.783, 16.932], [5.836, 1.979, 17.889], [2.665, 2.059, 17.906], [2.458, 9.688, 17.911], [0.765, 9.361, 22.084], [9.513, 8.249, 21.797], [6.01, 0.274, 21.601], [0.761, 0.232, 23.554], [4.264, 4.112, 22.084], [2.511, 5.52, 21.6], [5.879, 4.461, 17.796], [4.22, 4.719, 19.935], [6.014, 6.775, 23.186], [6.008, 5.523, 21.599], [6.024, 5.58, 19.464], [10.23, 1.237, 17.684], [9.829, 6.766, 17.743], [4.265, 0.232, 23.556], [0.825, 4.275, 19.978], [6.015, 8.248, 21.798], [0.84, 1.638, 19.826], [9.502, 5.524, 21.6], [7.502, 3.245, 18.029], [9.687, 0.424, 19.493], [9.514, 2.999, 21.797], [2.514, 1.525, 23.184], [0.919, 8.165, 18.33], [4.264, 5.481, 23.555], [5.711, 7.275, 18.41], [7.539, 4.269, 19.901], [4.614, 8.425, 15.942], [8.808, 6.711, 15.772], [8.995, 0.173, 16.33], [2.345, 3.425, 12.251], [4.599, 6.344, 15.68], [9.021, 3.409, 14.044], [1.54, 7.274, 16.213], [7.229, 6.88, 14.393], [3.786, 4.422, 15.699], [1.96, 4.629, 17.733], [7.976, 8.641, 16.444], [5.748, 1.95, 11.509], [5.313, 4.556, 11.212], [4.165, 10.104, 14.575], [9.745, 4.795, 11.925], [1.612, 5.069, 15.659], [2.249, 9.457, 14.674], [8.195, 4.659, 16.314], [4.31, 1.437, 15.553]]}, "run_times": ["melt and quench of 2 cells with the learned potential PET-MAD, 64 runs (162 atoms): 2,066 to 5,110 s each on 4 vCPUs (AMD EPYC, Intel Xeon).", "r²SCAN relaxation in VASP, 114 runs (162 atoms): 1,235 to 19,064 s each on 16 vCPUs (AMD EPYC, Intel Xeon).", "HSE06 single point in VASP, 3 runs (162 atoms): 1,603 to 1,974 s each on 16 vCPUs (AMD EPYC)."]}